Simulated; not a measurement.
{"material": "amorphous SiO₂/largely crystalline HfO₂ with an oxide layer of 75% Ba and 25% Dy", "family": "dipole layers between amorphous silica and largely crystalline hafnia", "design": {"dopant": "Ba", "codopant": "Dy", "share": 25}, "added_cations_1e14_per_cm2": {"Ba": 5.44, "Dy": 1.81}, "method": "Learned potentials made this structure. NEP89 quenched the two films, and PET-MAD relaxed them, and then, with every mass set to 25 u, melted the middle of the stack at 5000 K, held it at 3200 K for 4.5 ps, cooled it to 1400 K in 9 ps and then to 100 K, and relaxed it. r²SCAN in our DFT code at 500 eV (PAW, Γ point, dipole correction) then relaxed it for up to 12 steps, towards 0.12 eV/Å. Atoms tagged 0 stayed where the potentials put them, and those tagged 2 moved as one body. The undoped stacks' and crystalline oxides' values were calculated beforehand in our DFT code, with the same PAW files. A threshold shift is the vacuum step of a blank, which is the same stack with a layer of HfO₂, less this stack's. The learned potential is poor for open 4f shells, so it melted Y in place of Dy, and only the DFT relaxation tells the two apart. There Dy is trivalent, with its 4f electrons held in the core, so their levels are left out of the gap.", "check_against_measurements": "This method missed its check: for six elements, differences between mean shifts were 0.32 V off, where 0.25 was allowed and predicting no change gives 0.44. That supports a large change's direction, and not its size. The other quantities are unchecked. No measured shift was compared for Ba. Measured with Dy alone, in other stacks: about −0.25 V from a 1 nm cap, of which an unknown share reached the interface (Van Elshocht et al., Journal of Vacuum Science and Technology B 27, 209, 2009).", "limits": "There is no silicon channel, gate metal or fixed charge, and the layer was put at the interface by hand. The potentials have no explicit long-range electrostatics. PET-MAD's energies favour large dipoles more than r²SCAN's do, so it probably exaggerates differences between layers. The slab's free faces can set its gap. The melt's height is fixed by an assumed volume for each oxide, which the added thickness mostly repeats.", "note": "This is one small glass. Its step scatters from glass to glass by 0.6 to 1.2 V, depending on the layer, so only the mean of many is a prediction. A state's shares are as our DFT code divides it among the atoms, and another division would give other shares.", "caution": "Some of these results are doubtful; see the notes after them.", "zero_of_the_shifts": "The blank only adds HfO₂ to HfO₂, which should shift nothing, yet its vacuum step lies 0.26 ± 0.05 V from that of the stack with no layer, for an unknown cause. So the zero of these shifts is unsure by about that much, and those from the blank were mostly more negative than the measured ones.", "threshold_shift_of_all_cells_V": {"mean": -1.202, "standard_error": 0.08, "cells": 128, "mean_from_the_stack_with_no_layer": -0.937}, "r2SCAN": {"vacuum_step_hafnia_less_silica_eV": -0.457, "slab_gap_eV": 3.711, "highest_filled_state_shares": {"Si": 0.02, "O": 0.95, "Hf": 0.0, "Ba": 0.03, "Dy": 0.0}, "lowest_empty_state_shares": {"Si": 0.03, "O": 0.5, "Hf": 0.08, "Ba": 0.22, "Dy": 0.18}, "threshold_shift_V": -1.322, "largest_force_left_eV_per_angstrom": 0.038, "dopants": {"Ba": {"effective_coordination_number": 4.8, "oxygen_bond_angstrom": 2.63, "share_of_its_oxygens_on_Si": 0.61, "share_of_its_oxygens_on_Hf": 0.39}, "Dy": {"effective_coordination_number": 5.43, "oxygen_bond_angstrom": 2.246, "share_of_its_oxygens_on_Si": 0.11, "share_of_its_oxygens_on_Hf": 0.89}}, "Si_O_Si_bridges": 44, "oxygens_on_one_Si": 8, "O_O_bonds": 0}, "structure_from_the_learned_potentials": {"cell_angstrom": [10.5, 10.5, 30.0], "elements": "Si O O Si O O O O O O O O O O Si O O O O Si O Si O Si O O O Si O O Si O Si Si O O O O O Si O O Si Si Si Si Si O O O O O O Si Si O O O Si Si Si Si O O O O O O Si Si O O O O O Hf O O Hf Hf O O O Hf Hf O Hf O Hf O O Hf O O O O O O O O O O Hf Hf O Hf O Hf Hf Hf O O Hf O O O O O O O O Hf O O O O O O Hf O O Hf O Hf Hf O Hf O Hf Hf Hf O O O Ba Dy Ba O O Ba Dy O Ba O O O O Ba O Ba O", "tags": "01100000110010110111111101010010011001101110101111100110110000110000011012222112121222122211122222122121112111112111221112112121122211112221212211111111111111111", "positions_angstrom": [[5.218, 5.362, 8.214], [1.181, 6.041, 11.6], [8.31, 3.659, 9.677], [4.324, 3.213, 6.325], [1.137, 1.319, 6.141], [6.629, 0.207, 6.344], [0.399, 10.289, 8.295], [4.559, 6.758, 7.655], [0.28, 3.997, 9.693], [4.203, 2.246, 11.927], [2.836, 3.386, 5.684], [2.194, 7.564, 6.871], [0.635, 8.119, 10.286], [7.838, 1.337, 8.461], [1.784, 3.462, 9.496], [9.382, 6.053, 10.259], [4.456, 1.588, 6.454], [9.095, 9.456, 9.972], [6.393, 7.059, 11.793], [8.909, 10.22, 11.402], [5.526, 5.534, 9.761], [4.397, 9.827, 9.685], [3.363, 0.159, 10.599], [5.777, 2.775, 12.1], [0.028, 6.51, 5.723], [9.003, 4.844, 13.668], [10.154, 7.907, 7.876], [10.421, 6.941, 11.183], [5.563, 3.87, 5.449], [4.366, 4.037, 7.748], [0.624, 0.521, 13.558], [4.326, 9.26, 6.503], [7.028, 4.199, 6.151], [9.427, 4.774, 9.289], [9.562, 7.272, 12.496], [3.38, 8.829, 8.867], [7.637, 2.713, 6.359], [5.45, 9.169, 10.698], [6.258, 2.363, 13.555], [1.472, 2.885, 6.42], [3.898, 6.222, 11.76], [7.613, 9.57, 12.105], [6.188, 8.691, 12.109], [0.607, 7.782, 6.553], [2.6, 5.26, 11.606], [0.201, 0.11, 6.674], [9.148, 6.432, 13.921], [5.762, 4.425, 12.073], [10.189, 1.72, 14.094], [8.79, 1.321, 10.95], [5.47, 8.884, 13.505], [1.792, 2.91, 8.011], [9.182, 0.542, 6.362], [5.44, 5.842, 11.348], [7.814, 2.11, 9.887], [9.522, 5.233, 7.772], [6.421, 2.226, 10.689], [2.761, 4.61, 10.068], [10.381, 8.952, 9.108], [7.81, 1.194, 6.859], [5.103, 0.162, 6.896], [3.623, 8.076, 7.442], [1.879, 2.218, 10.507], [10.193, 10.207, 12.429], [5.194, 0.178, 8.503], [0.514, 9.245, 5.839], [6.644, 5.122, 7.446], [0.252, 3.848, 5.947], [9.777, 5.136, 6.185], [2.906, 1.412, 11.463], [2.389, 4.193, 12.76], [8.309, 4.967, 5.463], [0.117, 4.758, 20.767], [5.427, 8.454, 22.726], [5.428, 5.735, 22.542], [1.93, 6.99, 24.123], [1.93, 5.736, 22.542], [1.282, 1.51, 18.413], [8.749, 5.809, 20.385], [5.425, 1.734, 24.115], [7.199, 9.805, 20.859], [3.675, 0.441, 24.48], [3.77, 9.837, 20.909], [7.176, 9.572, 23.012], [0.178, 4.327, 23.029], [1.924, 3.21, 22.733], [3.871, 8.642, 19.161], [7.174, 2.882, 24.549], [8.924, 1.734, 24.118], [8.927, 3.213, 22.736], [7.057, 1.858, 20.595], [3.888, 3.229, 18.072], [3.694, 1.794, 19.926], [7.176, 8.136, 24.545], [1.92, 0.486, 22.528], [8.931, 5.741, 22.548], [8.924, 0.488, 22.529], [1.929, 8.456, 22.725], [8.907, 9.886, 18.899], [0.175, 2.881, 24.551], [5.425, 0.484, 22.528], [5.43, 4.462, 18.889], [3.677, 4.324, 23.022], [1.844, 0.77, 20.311], [1.196, 6.916, 19.215], [5.355, 5.908, 20.344], [3.679, 8.138, 24.544], [2.05, 5.54, 20.406], [7.168, 3.271, 19.17], [0.124, 3.183, 18.779], [7.089, 7.03, 20.614], [3.574, 7.008, 20.342], [5.428, 6.988, 24.124], [3.634, 1.568, 16.759], [3.769, 4.576, 20.979], [3.718, 4.44, 16.572], [7.174, 0.44, 24.484], [3.68, 5.693, 24.496], [5.464, 10.004, 19.007], [2.104, 4.137, 18.909], [5.482, 7.385, 18.752], [3.678, 9.573, 23.008], [7.15, 4.522, 20.886], [0.448, 8.844, 17.157], [7.178, 5.693, 24.502], [6.96, 9.072, 17.046], [8.928, 8.459, 22.734], [0.167, 9.813, 20.836], [8.931, 0.735, 20.38], [5.428, 3.209, 22.73], [0.185, 5.694, 24.505], [1.924, 1.734, 24.116], [0.168, 1.892, 20.639], [5.331, 0.785, 20.53], [7.247, 8.57, 19.125], [9.0, 7.361, 19.09], [0.179, 9.575, 23.01], [0.172, 0.44, 24.485], [8.93, 6.991, 24.13], [0.128, 8.624, 19.05], [7.177, 4.327, 23.027], [8.835, 2.078, 18.759], [3.675, 2.882, 24.545], [0.182, 8.137, 24.544], [9.124, 9.093, 15.454], [1.954, 10.467, 16.879], [3.698, 2.976, 14.528], [10.334, 6.797, 14.951], [0.07, 3.722, 16.921], [10.37, 3.42, 12.261], [5.452, 0.19, 16.966], [7.793, 7.065, 14.537], [1.366, 5.941, 16.658], [3.792, 9.154, 17.108], [5.96, 2.164, 17.911], [8.683, 4.596, 18.796], [1.148, 10.19, 14.811], [5.562, 7.294, 15.502], [1.989, 1.092, 12.773], [8.574, 3.202, 15.49], [2.043, 9.643, 19.063]]}, "structure_after_r2SCAN": {"cell_angstrom": [10.5, 10.5, 30.0], "elements": "Si O O Si O O O O O O O O O O Si O O O O Si O Si O Si O O O Si O O Si O Si Si O O O O O Si O O Si Si Si Si Si O O O O O O Si Si O O O Si Si Si Si O O O O O O Si Si O O O O O Hf O O Hf Hf O O O Hf Hf O Hf O Hf O O Hf O O O O O O O O O O Hf Hf O Hf O Hf Hf Hf O O Hf O O O O O O O O Hf O O O O O O Hf O O Hf O Hf Hf O Hf O Hf Hf Hf O O O Ba Dy Ba O O Ba Dy O Ba O O O O Ba O Ba O", "tags": "01100000110010110111111101010010011001101110101111100110110000110000011012222112121222122211122222122121112111112111221112112121122211112221212211111111111111111", "positions_angstrom": [[5.218, 5.362, 8.214], [1.16, 6.062, 11.601], [8.305, 3.671, 9.657], [4.324, 3.213, 6.325], [1.137, 1.319, 6.141], [6.629, 0.207, 6.344], [0.399, 10.289, 8.295], [4.559, 6.758, 7.655], [0.268, 4.005, 9.701], [4.188, 2.268, 11.832], [2.836, 3.386, 5.684], [2.194, 7.564, 6.871], [0.619, 8.14, 10.3], [7.838, 1.337, 8.461], [1.771, 3.487, 9.484], [9.376, 6.082, 10.223], [4.456, 1.588, 6.454], [9.044, 9.438, 9.901], [6.356, 7.082, 11.785], [8.887, 10.206, 11.33], [5.52, 5.54, 9.758], [4.395, 9.829, 9.68], [3.339, 0.149, 10.572], [5.758, 2.787, 12.037], [0.028, 6.51, 5.723], [8.872, 4.742, 13.505], [10.154, 7.907, 7.876], [10.395, 6.95, 11.181], [5.563, 3.87, 5.449], [4.366, 4.037, 7.748], [0.619, 0.423, 13.441], [4.326, 9.26, 6.503], [7.028, 4.199, 6.151], [9.422, 4.785, 9.291], [9.49, 7.255, 12.464], [3.38, 8.829, 8.867], [7.637, 2.713, 6.359], [5.451, 9.195, 10.698], [6.248, 2.32, 13.469], [1.472, 2.885, 6.42], [3.875, 6.247, 11.74], [7.62, 9.562, 12.087], [6.176, 8.713, 12.113], [0.607, 7.782, 6.553], [2.577, 5.284, 11.589], [0.201, 0.11, 6.674], [9.025, 6.314, 13.823], [5.73, 4.435, 12.062], [10.139, 1.554, 14.038], [8.762, 1.314, 10.924], [5.47, 8.952, 13.507], [1.792, 2.91, 8.011], [9.182, 0.542, 6.362], [5.417, 5.856, 11.343], [7.808, 2.128, 9.867], [9.522, 5.233, 7.772], [6.398, 2.257, 10.626], [2.744, 4.641, 10.048], [10.381, 8.952, 9.108], [7.81, 1.194, 6.859], [5.103, 0.162, 6.896], [3.623, 8.076, 7.442], [1.87, 2.227, 10.465], [10.226, 10.154, 12.264], [5.194, 0.178, 8.503], [0.514, 9.245, 5.839], [6.644, 5.122, 7.446], [0.252, 3.848, 5.947], [9.777, 5.136, 6.185], [2.893, 1.417, 11.408], [2.382, 4.207, 12.733], [8.309, 4.967, 5.463], [0.056, 4.649, 20.484], [5.371, 8.356, 22.45], [5.372, 5.638, 22.266], [1.874, 6.892, 23.847], [1.873, 5.638, 22.266], [1.218, 1.39, 18.162], [8.697, 5.698, 20.104], [5.369, 1.636, 23.839], [7.13, 9.704, 20.584], [3.619, 0.344, 24.204], [3.733, 9.727, 20.636], [7.12, 9.474, 22.736], [0.121, 4.229, 22.753], [1.868, 3.112, 22.457], [3.817, 8.539, 18.899], [7.117, 2.784, 24.273], [8.868, 1.637, 23.842], [8.87, 3.115, 22.46], [7.014, 1.751, 20.336], [3.853, 3.109, 17.877], [3.644, 1.683, 19.671], [7.12, 8.038, 24.269], [1.864, 0.388, 22.252], [8.875, 5.643, 22.272], [8.867, 0.39, 22.253], [1.873, 8.359, 22.449], [8.849, 9.782, 18.633], [0.118, 2.783, 24.275], [5.369, 0.386, 22.252], [5.392, 4.34, 18.644], [3.62, 4.226, 22.746], [1.786, 0.664, 20.054], [1.133, 6.81, 18.958], [5.301, 5.802, 20.076], [3.622, 8.04, 24.268], [1.994, 5.433, 20.142], [7.122, 3.161, 18.918], [0.086, 3.078, 18.526], [7.03, 6.924, 20.334], [3.517, 6.895, 20.056], [5.372, 6.89, 23.848], [3.578, 1.458, 16.574], [3.716, 4.471, 20.699], [3.712, 4.344, 16.382], [7.117, 0.342, 24.208], [3.624, 5.595, 24.22], [5.41, 9.896, 18.723], [2.054, 4.026, 18.653], [5.425, 7.265, 18.47], [3.622, 9.475, 22.732], [7.109, 4.419, 20.615], [0.39, 8.748, 16.91], [7.122, 5.595, 24.226], [6.911, 8.963, 16.8], [8.872, 8.361, 22.458], [0.113, 9.715, 20.564], [8.882, 0.634, 20.11], [5.371, 3.111, 22.454], [0.129, 5.596, 24.229], [1.867, 1.636, 23.84], [0.116, 1.794, 20.382], [5.295, 0.668, 20.258], [7.196, 8.463, 18.866], [8.949, 7.258, 18.832], [0.122, 9.477, 22.734], [0.116, 0.342, 24.209], [8.874, 6.894, 23.854], [0.072, 8.519, 18.788], [7.12, 4.229, 22.751], [8.794, 1.973, 18.482], [3.618, 2.784, 24.269], [0.126, 8.04, 24.268], [9.049, 9.014, 15.226], [1.921, 10.349, 16.647], [3.682, 2.852, 14.414], [10.21, 6.636, 14.856], [0.047, 3.616, 16.669], [10.408, 3.352, 12.275], [5.406, 0.07, 16.678], [7.675, 6.95, 14.423], [1.36, 5.842, 16.431], [3.749, 9.034, 16.849], [5.919, 2.037, 17.66], [8.61, 4.496, 18.504], [1.183, 9.993, 14.588], [5.46, 7.166, 15.436], [1.965, 1.12, 12.713], [8.46, 3.088, 15.404], [1.996, 9.529, 18.808]]}, "notes_on_the_results": {"known_limit": "Where our DFT code holds a lanthanide's 4f shell in the core, it uses pslibrary's PAW files with an added f projector. That projector was set by agreement with VASP, so a repeat in VASP isn't wholly independent. "}, "run_times": ["melt and quench of 2 cells with the learned potential PET-MAD, 64 runs (161 atoms): 2,192 to 5,043 s each on 4 vCPUs (AMD EPYC, Intel Xeon).", "r²SCAN relaxation in our DFT code, 128 runs (161 atoms): 113 to 1,314 s each on 16 vCPUs (AMD EPYC, Intel Xeon).", "HSE06 single point in our DFT code, 4 runs (161 atoms): 537 to 1,134 s each on 16 vCPUs (AMD EPYC, Intel Xeon)."]}